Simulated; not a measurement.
{"fragment": "Si", "formula": "Si", "face": "γ-TiAl(110)", "about": "Part of a survey of atoms and small clusters of C, B, Si and P, some with N or O, which a precursor or co-reactant might leave in the thermal atomic layer deposition of TiAl on itself. The slab was cut from the crystal at rev-vdW-DF2's lattice (a = 2.808, c = 4.064 Å), and is 8.4 Å thick, with its lowest 57% of atoms held and Al outermost. Its indices are those of the usual four-atom cell, whose a is √2 times that one. In rev-vdW-DF2 it had the lowest surface energy, by only 1 to 3%, of 8 endings of 5 low-index faces that aren't polar, each in its smallest cell, at chemical potentials midway between those of the film's equilibria with its two neighbouring solids. In rev-vdW-DF2's tests of this slab with Cl, CO and an adatom, a finer k-mesh than the energies' moved an energy of adsorption by up to 0.02 eV (1.3%), a wider cell (where the site was the same) by 0.02 eV (1.4%), and more held layers by 0.09 eV (6.0%), where the percentages are of those energies' mean size. The film is taken to be this form of the crystal, though it may grow in another, or be amorphous. The clean slab has no moment in rev-vdW-DF2, but r²SCAN+rVV10 has a magnetic state that is 5 meV an atom lower, which isn't used.", "method": "Plane-wave PAW DFT. rev-vdW-DF2 made the structures and vibrations, from starts that learned potentials proposed, and r²SCAN+rVV10, optB88-vdW and RPBE are single points on those structures. optB88-vdW is close kin to rev-vdW-DF2, so their agreement shows little, and RPBE has no dispersion, so it binds large fragments too weakly. A star marks what is adsorbed. Each fragment is alone in its cell on a clean face, where a film that grows is crowded and rough. Energies are electronic, with no zero-point energy unless they say so. The slab is Al48Ti36, with its lowest 48 atoms held, in a cell of 1.37 nm² by 22.5 Å, with a dipole correction. Its k-mesh is 2×2 shifted for structures and 3×3 for energies, which are extrapolated from a Gaussian smearing of 0.2 eV. Each energy had a search for lower electronic states. rev-vdW-DF2's also tested for a magnet, and the other methods have spin only where it found one. Free molecules and solids were relaxed in rev-vdW-DF2 too, in cells and meshes of their own, and each method has one cutoff for them and the slab. Atoms count as bonded within 1.22 times the sum of their covalent radii plus 0.1 Å, and hollows of different stacking aren't told apart. Wavenumbers are with the slab held still, so by the reduced mass the stretch of a bond to one of its atoms is too low, by up to about half where that atom is much the lighter.", "search": "The learned potential PET-MAD relaxed 32 starts, which were made by docking it at random sites. Another learned potential relaxed 48 more starts. DFT relaxed 4 of the proposed structures.", "known_errors": ["Against 9 binding energies of H, O and small molecules on Ru, Rh and Ir, derived from measurements, the mean absolute error was 0.33 eV (29% of the mean size) in rev-vdW-DF2, 0.49 (43%) in r²SCAN+rVV10, 0.33 (29%) in optB88-vdW and 0.29 (25%) in RPBE. In rev-vdW-DF2, all of them were too strong. RPBE's error is mostly that of NH₃ and two alkanes, which it binds too weakly or not at all. In rev-vdW-DF2, 7 differences between them of over 0.2 eV (0.61 on average) were 25% off, and 100% had the right sign. So rev-vdW-DF2 missed our pass mark (0.2 eV and 25%, with differences under 50% off and 85% right in sign). Trends between faces are barely tested. No measured case had a halogen, a precursor or a large ligand, or was on Mo or a compound.", "No measured case had B, Si, P, a bare cluster or a C–C scission, and the error in an energy of formation grows with each atom.", "A random 75 early fragments were searched again, about three times as hard and from another seed. In rev-vdW-DF2 that found a state over 0.1 eV lower (3% of a mean formation energy) in 6 of them, by at most 0.8 eV. The larger ones among them had had about 50 to 65 starts on PET-MAD, where later ones have 112."], "formation_energy_eV": {"reaction": "SiH4(g) → Si* + 2 H2(g)", "rev-vdW-DF2": -0.22, "r²SCAN+rVV10": -0.16, "optB88-vdW": -0.11, "RPBE": -0.01, "range": "0.21 eV, 168% of their mean size (0.11 eV without RPBE)", "signs": "too near zero to tell"}, "in_rev-vdW-DF2": {"bonded": "Si to 2 Al and 2 Ti", "bonds_to_the_slab_Å": {"Si1–Al(s)": [2.49, 2.49], "Si1–Ti(s)": [2.56, 3.05]}, "bader_charge_e": -1.38, "work_function_eV": {"clean": 4.29, "with_it": 4.45}, "d_band_centre_of_the_bonded_atoms_when_clean_eV": 1.13, "largest_move_of_a_slab_atom_Å": 0.19, "wavenumbers_cm-1": "73 223 256", "poses_and_their_eV_above_it_on_the_structures_mesh": [["Si to 2 Al and 2 Ti", 0.0], ["Si to 2 Al and 2 Ti", 0.02]], "structure_Å": "Si1 0.00 0.00 1.02; Ti(s) 0.01 -0.71 -1.44; Ti(s) 0.00 2.03 -1.26; Al(s) 2.20 0.69 0.08; Al(s) -2.20 0.69 0.07"}, "run_times": ["a search for a fragment's poses with the learned potential PET-MAD (85 atoms): 68 s on 16 vCPUs (Intel Xeon).", "relaxations with a learned potential, and not DFT (85 atoms): 3 s on one shared H100.", "rev-vdW-DF2 relaxation of a slab, 5 runs (84 to 85 atoms): 24 to 167 s each on 16 vCPUs (AMD EPYC, Intel Xeon).", "rev-vdW-DF2 single point on a slab, with a search for lower electronic states, 3 runs (84 to 85 atoms): 16 to 269 s each on 16 vCPUs (AMD EPYC).", "r²SCAN+rVV10 single point on a slab, with a search for lower electronic states, 2 runs (84 to 85 atoms): 80 to 114 s each on 16 vCPUs (AMD EPYC).", "optB88-vdW single point on a slab, with a search for lower electronic states, 2 runs (84 to 85 atoms): 35 to 45 s each on 16 vCPUs (AMD EPYC).", "RPBE single point on a slab, with a search for lower electronic states, 2 runs (84 to 85 atoms): 23 to 73 s each on 16 vCPUs (AMD EPYC, Intel Xeon).", "rev-vdW-DF2 force constants of an adsorbate by finite differences in the DFT code (85 atoms): 70 s on 16 vCPUs (AMD EPYC)."]}